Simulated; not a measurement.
{"formula": "K2Si2O5", "space_group": "Cc", "property": "relaxed structure and ground state", "method": {"name": "PBE", "program": "dft", "in_general": "The crystal is relaxed with density functional theory in a plane-wave PAW code, using PBE, a GGA functional, with spin. DFT starts from a learned potential's guess (PET-MAD or PET-OMat) where that lies near the starting structure, and from the starting structure too where the guess goes far. A few collinear magnetic orders are tried wherever a moment survives, and the relaxation keeps the starting symmetry unless such an order lowers it. All this is at 0 K, for perfectly ordered crystals, without zero-point energy, spin–orbit coupling, a Hubbard U or long-range dispersion forces."}, "structure": {"cell": {"a": 16.819, "b": 11.404, "c": 10.127, "beta": 116.65}, "sites": [["K", "4a", 0, 0.0142, 0], ["K", "4a", 0.0299, 0.23, 0.7587], ["K", "4a", 0.0644, 0.4752, 0.9315], ["K", "4a", 0.1642, 0.2225, 0.5924], ["K", "4a", 0.3186, 0.2331, -0.0117], ["K", "4a", 0.3677, 0.2416, 0.397], ["Si", "4a", 0.1076, 0.2711, 0.207], ["Si", "4a", 0.2074, 0.0296, 0.3429], ["Si", "4a", 0.2222, 0.4844, 0.7961], ["Si", "4a", 0.3347, 0.015, 0.6905], ["Si", "4a", 0.3437, 0.4804, 0.6374], ["Si", "4a", 0.4511, 0.2521, 0.7968], ["O", "4a", 0.045, 0.2945, 0.2949], ["O", "4a", 0.05, 0.2418, 0.0377], ["O", "4a", 0.128, 0.0563, 0.7526], ["O", "4a", 0.1657, 0.3787, 0.8117], ["O", "4a", 0.165, 0.3939, 0.2292], ["O", "4a", 0.1843, 0.1729, 0.3107], ["O", "4a", 0.2458, 0.0174, 0.5257], ["O", "4a", 0.2597, 0.4432, 0.6746], ["O", "4a", 0.2957, -0.0019, 0.8145], ["O", "4a", 0.3081, 0.4773, 0.4544], ["O", "4a", 0.3728, 0.152, 0.7112], ["O", "4a", 0.3874, 0.399, 0.2115], ["O", "4a", 0.4052, 0.0848, 0.2134], ["O", "4a", 0.4155, 0.3685, 0.6863], ["O", "4a", 0.4708, 0.2773, 0.9624]], "relaxed_in": "PBE", "starting_structure": "a measured one from the Crystallography Open Database", "before_relaxation": {"space_group": "Cc", "cell": {"a": 16.322, "b": 11.243, "c": 9.919, "beta": 115.97}, "sites": [["K", "4a", 0, 0.0149, 0], ["K", "4a", 0.0161, 0.2396, 0.7638], ["K", "4a", 0.0547, 0.4792, 0.95], ["K", "4a", 0.1553, 0.2254, 0.6055], ["K", "4a", 0.3037, 0.2333, 0.0013], ["K", "4a", 0.3578, 0.2432, 0.4129], ["Si", "4a", 0.1009, 0.27, 0.2184], ["Si", "4a", 0.1951, 0.0246, 0.3571], ["Si", "4a", 0.2157, 0.486, 0.8062], ["Si", "4a", 0.3231, 0.0186, 0.7031], ["Si", "4a", 0.3374, 0.4822, 0.6475], ["Si", "4a", 0.4413, 0.2522, 0.8048], ["O", "4a", 0.0373, 0.2969, 0.3052], ["O", "4a", 0.0428, 0.2431, 0.0485], ["O", "4a", 0.1147, 0.0592, 0.7687], ["O", "4a", 0.1551, 0.384, 0.8209], ["O", "4a", 0.1637, 0.3885, 0.2445], ["O", "4a", 0.1739, 0.1672, 0.3204], ["O", "4a", 0.2318, 0.0157, 0.5409], ["O", "4a", 0.2513, 0.4411, 0.6821], ["O", "4a", 0.2847, 0.0087, 0.8315], ["O", "4a", 0.3049, 0.4824, 0.4651], ["O", "4a", 0.3608, 0.1557, 0.713], ["O", "4a", 0.3781, 0.3965, 0.2247], ["O", "4a", 0.3949, 0.0816, 0.2278], ["O", "4a", 0.411, 0.3718, 0.6987], ["O", "4a", 0.4587, 0.2742, 0.9705]]}}, "values": {"volume_Å3_per_atom": 16.07, "density_g_per_cm3": 2.46, "formation_energy_eV_per_atom": -2.509, "band_gap_eV": 4.34, "least_direct_gap_eV": 4.34, "magnetic_order": "none"}, "measured": ["Measured at 150 K: a = 16.322 Å, b = 11.243 Å, c = 9.919 Å and β = 115.97° (Acta Crystallographica B, 1998; COD 2003026). The relaxed volume is 6.1% larger. In the measured cell, the relaxed fractional coordinates put every atom within 0.23 Å of its measured place."], "notes_on_the_results": {"notes": ["Relaxed K₂Si₂O₅: space group Cc, 54 atoms in the primitive cell, 16.07 Å³ per atom, 2.46 g/cm³", "Neighbours: K1 has 7 O at 2.62 to 3.29 Å [2 more O at 3.68 to 3.75 Å]. K2 has 6 O at 2.60 to 2.86 Å [KO₆ octahedron, uneven bonds, angles 81 to 106°]. K3 has 6 O at 2.69 to 3.23 Å and 1 K at 3.21 Å [2 more O at 3.52 to 3.60 Å]. K4 and K6 have 8 O at 2.72 to 3.31 Å [1 more O at 3.47 to 3.51 Å]. K5 has 8 O at 2.68 to 3.44 Å, 1 K at 3.40 Å and 5 Si at 3.43 to 3.56 Å [1 more O at 3.63 Å]. Si1, Si2, Si3, Si4, Si5 and Si6 have 4 O at 1.58 to 1.68 Å [SiO₄ tetrahedron, angles 99 to 118°]. O1, O6, O7, O8 and O9 have 2 Si at 1.66 to 1.68 Å (137 to 147° apart) and 2 K at 2.89 to 3.23 Å. O2, O4, O12, O13 and O15 have 1 Si at 1.58 to 1.59 Å and 4 K at 2.67 to 2.92 Å. O3 has 1 Si at 1.58 Å and 3 K (1 at 2.60, 1 at 2.62 and 1 at 2.73 Å). O5 has 2 Si at 1.65 and 1.66 Å (164° apart) and 1 K at 2.87 Å. O10, O11 and O14 have 2 Si at 1.66 to 1.67 Å (142 to 152° apart) and 3 K at 3.02 to 3.44 Å. The shortest Si–Si distance is 3.11 Å.", "Formation energy: −2.509 eV per atom, from bcc K (space group Im-3m), Si (space group Fd-3m) and O₂ molecules.", "Magnetism: no moments survive from a start with parallel spins.", "Band gap (PBE): 4.34 eV, direct, at Γ."]}, "run_times": {"this_calculation": ["The learned potential PET-MAD, first guess at the structure, which DFT may not use (54 atoms): 21 s on 4 vCPUs (AMD EPYC).", "PBE single point, 2 runs (54 atoms): 21 s (12 k-points, spin-polarised) and 27 s (48 k-points) on 16 vCPUs.", "PBE relaxation (54 atoms, 12 k-points, 7 steps): 58 s on 16 vCPUs (Intel Xeon).", "PBE single point with band energies, 2 runs (54 atoms, 12 k-points): 38 s (bands at 5 k-points) and 2.3 min (bands at 47 k-points) on 16 vCPUs (Intel Xeon).", "Together these used 77 vCPU-minutes."]}}